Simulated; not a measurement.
{"formula": "MgMnAlS4", "space_group": "Imma", "property": "relaxed structure and formation energy", "method": {"name": "r²SCAN", "program": "dft", "known_error": "On magnetic metals in our tests, it missed measured formation enthalpies by 0.08 eV per atom and volumes by 2% on average. Its competing phases and elements may have used any of our builds. Put on one zero, their energies agreed within 0.13 meV per atom in nine of ten, but about one magnetic run in fifty ended in another state."}, "notes": ["A learned potential took the relaxation's first steps, and DFT finished it. No distortion of lower symmetry was looked for, except any that an order of spins or orbitals brings, so the crystal may be unstable against one.", "The hull is built from a list of measured and predicted phases of these elements, in the same method. Most of those were relaxed by a learned potential and then loosely by DFT, which in a few left the potential's cell as it was.", "In our tests the cohesive energies of 22 transition metals missed by 0.4 eV per atom on average, and a compound carries its elements' errors in proportion.", "The states at the Fermi level are averaged over about 0.1 eV.", "A label such as S1 counts that element's sites, in the structure's order.", "Our list of phases has no other structure of this formula, so none was compared.", "The relaxed crystal is itself among the listed phases, one from the Materials Project.", "Without a U, r²SCAN can turn an insulating sulfide or selenide with moments into a metal, as r²SCAN did GaV₄S₈ in our tests, though most such metals had no gap in HSE06 either.", "r²SCAN can give a metal moments that are too large, or that the real one lacks, and can choose the wrong order."], "caution": "Some of these results are doubtful; see the notes after them.", "structure": {"cell": {"a": 7.294, "b": 7.341, "c": 10.008}, "sites": [["Mg", "4e", 0, 0.25, 0.6261], ["Mn", "4a", 0, 0, 0], ["Al", "4c", 0.25, 0.25, 0.25], ["S", "8h", 0, 0.0277, 0.241], ["S", "8i", 0.2292, 0.25, 0.0119]], "relaxed_in": "r²SCAN", "before_relaxation": {"source": "a calculated one from the Materials Project", "space_group": "Imma", "cell": {"a": 7.277, "b": 7.313, "c": 10.184}, "sites": [["Mg", "4e", 0, 0.25, 0.6246], ["Mn", "4a", 0, 0, 0], ["Al", "4c", 0.25, 0.25, 0.25], ["S", "8h", 0, 0.0256, 0.2389], ["S", "8i", 0.2291, 0.25, 0.014]]}}, "values": {"formation_energy_eV_per_atom": -1.225, "energy_above_hull_meV_per_atom": 42, "cohesive_energy_eV_per_atom": 4.13, "band_gap_eV": 0.0, "states_at_fermi_level_per_eV_per_atom": 0.22, "unenhanced_sommerfeld_coefficient_mJ_per_K2_per_mol_of_atoms": 0.51, "density_g_per_cm3": 2.91, "volume_Å3_per_atom": 19.14, "magnetic_order": "ferromagnetic", "kind_of_order_is_decided_in_this_method": true, "net_moment_μB_per_formula_unit": 4.0, "dimensions_of_bonding": 3, "is_polar": false, "nearest_neighbours_Å": {"Al–S": 2.39, "Mg–S": 2.41, "Mn–S": 2.42}, "neighbours": {"Mg": "4 S (2 at 2.41 and 2 at 2.43 Å) [MgS₄ tetrahedron]", "Mn": "6 S (2 at 2.42 and 4 at 2.49 Å) [MnS₆ octahedron, angles 84 to 96°]", "Al": "6 S (2 at 2.39 and 4 at 2.45 Å) [AlS₆ octahedron, angles 84 to 96°]", "S1": "1 Mn at 2.42 Å, 1 Mg at 2.43 Å and 2 Al at 2.45 Å", "S2": "1 Al at 2.39 Å, 1 Mg at 2.41 Å and 2 Mn at 2.49 Å"}, "shortest_distances_of_other_pairs_Å": {"Mn–Al": 3.6, "Al–Al": 3.65, "Mn–Mn": 3.67}, "lowest_mixture_of_other_formulas": [{"formula": "MgAl2S4", "space_group": "Pnma", "share_of_atoms": 0.5, "formation_energy_eV_per_atom": -1.401, "structure_is_from": "the Materials Project"}, {"formula": "MnS2", "space_group": "P-3m1", "share_of_atoms": 0.214, "formation_energy_eV_per_atom": -0.782, "structure_is_by_analogy": true}, {"formula": "MgS", "space_group": "Fm-3m", "share_of_atoms": 0.143, "formation_energy_eV_per_atom": -1.677, "structure_is_from": "the Materials Project"}, {"formula": "MnS", "space_group": "F-43m", "share_of_atoms": 0.143, "formation_energy_eV_per_atom": -1.12, "structure_is_from": "the Materials Project"}], "energy_above_that_mixture_meV_per_atom": 42}, "notes_on_the_results": {"notes": ["In a separate calculation of its elastic constants at 0 K, a strain lowered the structure's energy, so it came out mechanically unstable. These values are for it undistorted.", "Through its 4 S, Mg shares corners with 6 Mn and 6 Al. Through its 6 S, Mn shares edges with 2 Mn and 4 Al, and corners with 6 Mg. Through its 6 S, Al shares edges with 4 Mn and 2 Al, and corners with 6 Mg.", "The formation energy is relative to hcp Mg, antiferromagnetic δ-Mn (lower in r²SCAN than its usual form), fcc Al and orthorhombic S₈.", "The MnS in the mixture lies 45 meV per atom below its usual form, which is in space group Fm-3m (COD 9008675).", "It has no gap, as the valence and conduction bands overlap, by at least 0.66 eV."]}, "run_times": {"relaxation_and_ground_state": ["The learned potential PET-OMat, first guess at the structure, which DFT may not use (14 atoms): 9 s on 4 vCPUs (Intel Xeon).", "r²SCAN single point, 2 runs (14 atoms, spin-polarised): 9 s (48 k-points) and 40 s (7×7×7 k-mesh) on 4 vCPUs.", "r²SCAN single point, 17 runs (spin-polarised): from 9 s (14 atoms, 192 k-points, light settings) to 61 s (56 atoms, 96 k-points) on 16 vCPUs (AMD EPYC), summing to 6.3 min.", "r²SCAN relaxation (14 atoms, 144 k-points, spin-polarised, 6 steps): 4 s on one H100 GPU.", "r²SCAN relaxation, 3 runs (spin-polarised, 5 steps): from 34 s (28 atoms, 72 k-points) to 56 s (28 atoms, 192 k-points) on 16 vCPUs (AMD EPYC), summing to 2.3 min.", "r²SCAN single point with band energies, 4 runs (14 atoms, 384 k-points, spin-polarised): from 18 s (bands at 11 k-points) to 31 s (bands at 153 k-points) on 16 vCPUs (AMD EPYC), summing to 93 s.", "Together these used 2.8 vCPU-hours and 4 s of an H100."]}}